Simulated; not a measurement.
{"formula": "MgFeCrO4", "space_group": "Imma", "property": "band gap", "method": {"name": "HSE06, without phonons or spin–orbit coupling", "program": "dft", "known_error": "In our tests on 44 magnetic insulators of 3d metals, HSE06 missed the measured gap, mostly an edge of absorption, by 0.7 eV on average, and was usually too wide."}, "notes": ["Excitations within a partly filled d shell can absorb light far below this gap.", "Coordinates of k are in the reciprocal axes of the conventional cell.", "The remaining notes are on the crystal's structure and ground state.", "r²SCAN+U can choose the wrong magnetic order, or give one to a crystal that really has none."], "structure": {"cell": {"a": 5.944, "b": 5.956, "c": 8.386}, "sites": [["Mg", "4e", 0, 0.25, 0.6267], ["Fe", "4c", 0.25, 0.25, 0.25], ["Cr", "4a", 0, 0, 0], ["O", "8h", 0, 0.0192, 0.2378], ["O", "8i", 0.2257, 0.25, 0.0076]], "relaxed_in": "r²SCAN+U (U = 2.5 eV on Fe and 1 eV on Cr)", "starting_structure": "a calculated one from the Materials Project"}, "values": {"band_gap_eV": 2.74, "gap_type": "direct", "valence_top_at": "zone-boundary point k = (0, 0, 1)", "conduction_bottom_at": "zone-boundary point k = (0, 0, 1)", "least_direct_gap_eV": 2.74, "sizes_of_the_largest_moments_within_atomic_spheres_μB": {"Fe": 4.05, "Cr": 2.48, "O": 0.2}}, "ground_state": {"method": "r²SCAN+U", "program": "dft", "energy_above_hull_meV_per_atom": 21, "band_gap_eV": 1.64, "magnetic_order": "ferrimagnetic"}, "notes_on_the_results": {"notes": ["Both edges belong to the minority spin."]}, "run_times": {"this_property": ["HSE06 single point with band energies (14 atoms, 48 k-points, bands at 3 k-points, spin-polarised): 38 s on 16 vCPUs (Intel Xeon)."]}}